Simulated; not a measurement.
{"material": "P4/mmm MnPd(110) on Im-3m Mo(110)", "family": "joints between two conductors", "design": {"substrate": "Mo", "film": "MnPd", "fit": 1}, "method": "One abrupt interface between two stoichiometric slabs in vacuum, at 0 K, with the film strained to the substrate. Indices are on the axes of each space group's standard setting. Each crystal was relaxed beforehand in r²SCAN+rVV10 in VASP. The learned potential PET-MAD ranked its faces and endings, and with D3 chose the arrangement, and but for magnetic metals and some other magnets set the film's thinning and inner displacements and each slab's far face, which DFT holds as they are. r²SCAN+rVV10 in our DFT code (PAW, 480 eV, dipole correction) relaxed up to 6 Å on each side of the interface, and the same atoms of each slab alone, for up to three pairs of endings. The values are those of the pair with the highest work of separation less the cost of its two cuts, which is the potential's less what the bare slabs gain in DFT.", "check_against_measurements": {"summary": "The works were compared with published values for 30 pairs. The 6 pairs of solid elements, whose values rest on estimated surface energies, were 0.27 J/m² off (root mean square), but the 24 of a metal on a carbide, nitride or boride, mostly measured as liquid drops and then raised by 28% (the median by which the solid metals' calculated surface energies exceed their liquids' measured surface tensions), were 1.3 J/m² too high on average, and their differences hardly beat predicting none (1.15 against 1.26 J/m²). The work functions of 41 faces, nearly all of elements, were 0.31 eV off, and 0.11 eV too low on average. Works between other compounds, and the distance, are unchecked. About a fifth of the library was added after this comparison: most of its magnets, ordered alloys and semimetals, every crystal of over 24 atoms, and those with Pr, Nd or a noble gas.", "properties": {"work of separation": {"bar": "missed, with an error in a change of 1.18 J/m², against a bar of 0.45 and 1.44 for predicting no change", "least_change_taken_as_resolved": "1.45 J/m²"}, "contact potential": {"bar": "missed, with an error in a change of 0.41 eV, against a bar of 0.30 and 0.82 for predicting no change", "least_change_taken_as_resolved": "0.45 eV"}}}, "warnings": ["r²SCAN often makes a magnetic metal's moments too large, as it may MnPd's.", "Nothing tests whether the two crystals would react, or whether this interface could be grown. Other faces, endings or oxygen contents can give very different values."], "substrate": {"formula": "Mo", "space_group": "Im-3m", "lattice_lengths_A": [3.149, 3.149, 3.149], "face": "(110)", "cells_in_the_ending": 1, "outer_planes_before_relaxing": "Mo, Mo at 2.2 Å", "bare_work_function_eV": 4.68}, "film": {"formula": "MnPd", "space_group": "P4/mmm", "lattice_lengths_A": [2.842, 2.842, 3.6], "face": "(110)", "cells_in_the_ending": 1, "outer_planes_before_relaxing": "MnPd, MnPd at 2.0 Å", "note": "The lattice lengths are the unstrained crystal's, and the bare levels the strained film's.", "bare_work_function_eV": 4.33}, "fit": "3 cells of MnPd(110) on 6 of Mo(110), with [1-1-1] along [1-13], in 42.1 Å² and 72 atoms; the film is strained by +1.1% and −4.2% in the plane and +1.7% along its normal", "values": {"work_of_separation_J_per_m2": 3.92, "shortest_distance_across_A": 2.6, "contact_potential_eV": -0.35}, "standard_errors": {}, "definitions": {"work_of_separation_J_per_m2": "The energy to part the interface into two relaxed slabs, with the film still strained.", "shortest_distance_across_A": "The shortest distance between an atom of the substrate and one of the film.", "contact_potential_eV": "The film's work function less the substrate's, on the bare faces that join."}, "search": ["the learned potential PET-MAD, with D3's dispersion, relaxed 32 placings, and has a work of separation of 5.22 J/m² for this one", "MnPd ends, before relaxing and in one cell of its face, in MnPd, MnPd at 2.0 Å", "MnPd's (110) is (100) on the fcc-like axes that are often used for it", "the potential has no spin, and was given V in place of Mn", "in the search, magnetic MnPd kept its bulk's structure throughout"], "other_endings": [], "bonding": "shortest distance across 2.60 Å (Mn–Mo, the film's atom first); contacts within 1.17 times their covalent radii and 0.7 Å of both atoms' shortest: Mn–Mo 19.0 per nm² at 2.60–3.06 Å, Pd–Mo 23.8 per nm² at 2.61–3.29 Å", "magnetism": ["bulk MnPd is antiferromagnetic, with 4.1 µB on Mn, which came lowest from 6 collinear starts in VASP's r²SCAN before it was relaxed, by 89 meV for each magnetic atom; longer and non-collinear orders weren't tried, and the real crystal's may differ", "in our DFT code's spheres, which differ from VASP's, its magnetic atoms nearest the interface have 3.9 µB on Mn, against 4.3 µB on Mn at the bare face; inside the slab they have 4.1 µB on Mn", "MnPd's cells are counted as magnetic ones, and its slab's moments needn't cancel", "with spins started as in the bulk, the joined cell has −1.8 µB, and its parts −0.1"], "moments_of_the_structures_atoms_bohr_magnetons": [0.0, 0.0, 0.0, 0.01, 0.0, -0.05, 0.0, 0.0, -0.0, 0.01, -0.02, -0.06, 0.01, -0.0, 0.01, -0.01, -0.01, -0.11, 0.0, 0.0, 0.0, -0.0, 0.03, -0.17, 0.0, 0.0, 0.0, -0.0, 0.0, -0.16, 0.0, -0.0, 0.0, -0.01, 0.03, -0.11, -0.08, -4.24, 4.07, 0.0, -0.02, -4.06, 4.06, 0.01, -0.02, -4.04, 3.91, 0.08, -0.08, -4.24, 4.07, 0.0, -0.01, -4.06, 4.06, 0.01, 0.03, -4.04, 3.94, 0.08, -0.08, -4.24, 4.07, 0.0, -0.02, -4.06, 4.06, 0.03, -0.02, -4.04, 3.94, 0.09], "structure": {"cell_A": [[0.909, 5.142, 0.0], [-8.181, 0.0, 0.0], [0.0, 0.0, 38.4]], "symbols": "Mo Mo Mo Mo Mo Mo Mo Mo Mo Mo Mo Mo Mo Mo Mo Mo Mo Mo Mo Mo Mo Mo Mo Mo Mo Mo Mo Mo Mo Mo Mo Mo Mo Mo Mo Mo Pd Mn Mn Pd Pd Mn Mn Pd Pd Mn Mn Pd Pd Mn Mn Pd Pd Mn Mn Pd Pd Mn Mn Pd Pd Mn Mn Pd Pd Mn Mn Pd Pd Mn Mn Pd", "substrate_atoms": 36, "positions_from_the_learned_potential_A": [[-4.55, 1.29, 7.48], [-4.54, 5.14, 9.6], [-4.54, 1.29, 11.82], [-4.54, 5.14, 14.03], [-4.52, 1.28, 16.24], [-5.51, 0.1, 18.35], [-5.45, 3.86, 7.48], [-6.36, 2.57, 9.6], [-5.45, 3.86, 11.82], [-6.37, 2.57, 14.03], [-5.45, 3.86, 16.25], [-6.3, 2.48, 18.35], [-1.82, 1.29, 7.48], [-1.82, 5.14, 9.6], [-1.82, 1.29, 11.82], [-2.72, 0.0, 14.04], [-1.82, 1.28, 16.29], [-2.79, 0.02, 18.51], [-2.73, 3.86, 7.48], [-3.64, 2.57, 9.6], [-2.73, 3.86, 11.82], [-3.63, 2.57, 14.04], [-2.71, 3.85, 16.27], [-3.55, 2.66, 18.54], [-7.27, 1.29, 7.48], [0.91, 5.14, 9.6], [-7.27, 1.29, 11.82], [0.9, 5.14, 14.04], [-7.3, 1.29, 16.23], [0.82, 5.05, 18.54], [-0.0, 3.86, 7.48], [-0.91, 2.57, 9.6], [-0.0, 3.86, 11.82], [-0.91, 2.57, 14.04], [-0.02, 3.86, 16.27], [-0.85, 2.55, 18.51], [-2.87, 3.0, 30.92], [-3.33, 0.42, 30.92], [-1.36, 3.85, 28.88], [-3.93, 4.71, 28.88], [-2.87, 3.0, 26.84], [-3.33, 0.42, 26.84], [-1.36, 3.85, 24.8], [-3.93, 4.71, 24.8], [-2.87, 3.0, 22.75], [-3.33, 0.42, 22.75], [-1.36, 3.85, 20.71], [-3.93, 4.71, 20.71], [-5.9, 1.28, 30.92], [-5.45, 3.85, 30.92], [-4.39, 2.14, 28.88], [-6.96, 3.0, 28.88], [-5.9, 1.28, 26.84], [-5.45, 3.85, 26.84], [-4.39, 2.14, 24.8], [-6.96, 3.0, 24.8], [-5.9, 1.28, 22.75], [-5.45, 3.85, 22.75], [-4.39, 2.14, 20.71], [-6.96, 3.0, 20.71], [0.16, 4.71, 30.92], [-0.3, 2.14, 30.92], [-7.42, 0.42, 28.88], [-1.81, 1.28, 28.88], [0.16, 4.71, 26.84], [-0.3, 2.14, 26.84], [-7.42, 0.42, 24.8], [-1.81, 1.28, 24.8], [0.16, 4.71, 22.75], [-0.3, 2.14, 22.75], [-7.42, 0.42, 20.71], [-1.81, 1.28, 20.71]], "relaxed_positions_A": [[-4.55, 1.29, 7.48], [-4.54, 5.14, 9.6], [-4.54, 1.29, 11.82], [-4.55, 5.14, 14.05], [-4.53, 1.29, 16.26], [-5.48, 0.06, 18.42], [-5.45, 3.86, 7.48], [-6.36, 2.57, 9.6], [-5.45, 3.86, 11.82], [-6.36, 2.57, 14.04], [-5.45, 3.86, 16.26], [-6.34, 2.51, 18.41], [-1.82, 1.29, 7.48], [-1.82, 5.14, 9.6], [-1.82, 1.29, 11.82], [-2.73, 0.0, 14.04], [-1.82, 1.29, 16.27], [-2.77, 0.03, 18.45], [-2.73, 3.86, 7.48], [-3.64, 2.57, 9.6], [-2.73, 3.86, 11.82], [-3.63, 2.57, 14.05], [-2.73, 3.86, 16.26], [-3.53, 2.66, 18.47], [-7.27, 1.29, 7.48], [0.91, 5.14, 9.6], [-7.27, 1.29, 11.82], [0.91, 5.14, 14.05], [-7.28, 1.28, 16.26], [0.8, 5.06, 18.46], [-0.0, 3.86, 7.48], [-0.91, 2.57, 9.6], [0.0, 3.86, 11.82], [-0.91, 2.57, 14.04], [0.0, 3.86, 16.26], [-0.86, 2.54, 18.45], [-2.88, 3.02, 31.06], [-3.33, 0.44, 31.06], [-1.36, 3.87, 29.01], [-3.94, 4.73, 29.01], [-2.88, 3.02, 26.97], [-3.33, 0.44, 26.97], [-1.36, 3.87, 24.88], [-3.93, 4.72, 24.93], [-2.89, 2.9, 22.87], [-3.35, 0.36, 22.8], [-1.36, 3.86, 20.81], [-3.97, 4.41, 20.84], [-5.91, 1.3, 31.06], [-5.45, 3.87, 31.06], [-4.39, 2.16, 29.01], [-6.97, 3.02, 29.01], [-5.91, 1.3, 26.97], [-5.45, 3.87, 26.97], [-4.39, 2.15, 24.93], [-6.98, 3.03, 24.93], [-5.91, 1.3, 22.92], [-5.46, 3.87, 22.9], [-4.54, 1.85, 20.72], [-6.93, 3.36, 20.82], [0.15, 4.73, 31.06], [-0.3, 2.16, 31.06], [-7.42, 0.44, 29.01], [-1.82, 1.3, 29.01], [0.15, 4.73, 26.97], [-0.3, 2.16, 26.97], [-7.43, 0.46, 24.92], [-1.82, 1.3, 24.92], [0.16, 4.84, 22.87], [-0.28, 2.24, 22.8], [-7.28, 0.78, 20.71], [-1.83, 1.29, 20.74]], "largest_force_eV_per_A": 0.046}, "run_times": ["structure search with the learned potential PET-MAD and D3 (72 atoms): 91 s on 16 vCPUs (AMD EPYC).", "r²SCAN+rVV10 relaxation of a slab in our DFT code, 3 runs (36 to 72 atoms): 23 to 988 s each on 16 vCPUs (AMD EPYC, Intel Xeon).", "r²SCAN+rVV10 single point of a slab in our DFT code, 3 runs (36 to 72 atoms): 19 to 274 s each on 16 vCPUs (AMD EPYC, Intel Xeon)."]}